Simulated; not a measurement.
{"material": "A free film of polar orthorhombic (Pca2₁) ZrO2 with (111) faces, 5 layers of cations thick, at its crystal's own lattice, with 5 × (H2O taken up) on each face of the cell", "series": ["A free film of polar orthorhombic (Pca2₁) ZrO2 with (111) faces, 5 layers of cations thick, at its crystal's own lattice, with both faces ended alike. What changes is the ending.", "A free film of a compound in the phase polar orthorhombic (Pca2₁) with (111) faces, 5 layers of cations thick, at its crystal's own lattice, with 5 × (H2O taken up) on each face of the cell. What changes is the compound.", "A free film of ZrO2 with faces that come from the fluorite cube's {111}, 5 layers of cations thick, at its crystal's own lattice, with 5 × (H2O taken up) on each face of the cell. What changes is the phase and its face.", "A free film of polar orthorhombic (Pca2₁) ZrO2 with (111) faces, 5 layers of cations thick, at its crystal's own lattice, with n × (H2O taken up) on each face of the cell. What changes is the number n."], "method": "Plane-wave PAW DFT in VASP 6.6.1, with static nuclei and a 600 eV cutoff, on a neutral periodic film of Zr20O50H20 with 14 Å of vacuum and a dipole correction. It was cut from the crystal's r²SCAN+rVV10 structure (indexed on a cell of 5.273, 5.062 and 5.085 Å at 90.0°, 90.0° and 90.0°), with a face of 7.175 × 7.310 Å at 60.8°. Energies are on a 1×2 k-mesh that is shifted off Γ. Levels are on a 2×2 one with Γ, which can miss a band's edge, and so are HSE06's energies, as differences from r²SCAN+rVV10's. One-shot HSE06 is HSE06's energy and levels on r²SCAN+rVV10's orbitals, without self-consistency. There is no vibrational energy, substrate or electrode. The learned potential PET-MAD, with an electrostatic term of ours, relaxed 1996 arrangements of a face on 1 cut of the crystal, with the inside held, and then 48 whole films. It also relaxed 5 starts made from the forms that like films take at another thickness or strain, in a smaller cell or in a like compound. With steps from PET-MAD, r²SCAN+rVV10 relaxed 3 structures, and this is the lowest that keeps the phase. The others ended +0.00 and +0.00 eV from it. No larger cell was searched, and no other phase unless this film or a like one fell into it. Every atom was free, with no symmetry. The other functionals' values are single points on that structure and on its crystal's. By our own marks, a film keeps its phase if at most a twentieth of its middle layers' bonds break, as few are new, and as vectors they lie within 0.35 Å of the crystal's on average. A bond that moves by over 1.2 Å counts as broken.", "known_errors": ["r²SCAN+rVV10's adsorption energies of water, with no vibrations, against 10 heats measured on oxides' powders: 39% off on average (our mark is 25%), and 10 are too large in size; the changes between them are 59% off (mark 50%), and 26 of 33 go the right way. This missed our marks.", "r²SCAN+rVV10's adsorption energies of water and ammonia, with no vibrations, against 6 from thermal desorption off single faces of TiO2 and MgO: 24% off on average (our mark is 25%), and 5 are too large in size; the changes between them are 40% off (mark 50%), and 6 of 6 go the right way. This met our marks.", "r²SCAN+rVV10's surface energies with water, against 7 measured on powders: 62% off on average (our mark is 25%), and 0 are too large in size; the changes between them are 92% off (mark 50%), and 13 of 17 go the right way. This missed our marks.", "The crystals' ionisation energies in HSE06, one-shot or self-consistent, against 9 from photoemission on oxides and GaN: 7% off on average (our mark is 10%), and 3 are too large in size; the changes between them are 71% off (mark 50%), and 24 of 27 go the right way. This missed our marks.", "A search with twice the effort, from another seed, found a lower form, by over 0.02 J/m², in 3 of 34 films with an ending or moved ions that keep their phase. The largest gain was 0.09 J/m², or 8% of their mean surface energy.", "The records give the forms so found, but a film with no such start may have missed as much.", "With hydrogen on the faces, the levels depend on which of several nearly tied arrangements is lowest. In 33 of our first 94 watered films with several forms, those within 0.1 eV of each other differed by over 0.5 eV in the vacuum's step, and by up to 1.9 eV, or 30% of an ionisation energy.", "In PBEsol, Quantum ESPRESSO's energies for each area differ from VASP's by 1.1% on average, in 82 of our bare films.", "On average over the 319 of our bare ZrO2 films that had both, one-shot HSE06 differs from self-consistent HSE06 by 0.2% in the energy for each area, +0.05 eV (+0.6%) in the ionisation energy and +0.12 eV (+2.4%) in the gap."], "doubts": ["Some of these results are doubtful; see the notes after them."], "thickness_at_the_crystal's_density_nm": 1.48, "r²SCAN+rVV10_phase": "Of the 53 bonds that its middle has as cut, it has broken 0, and it has made 0 new. As vectors they lie 0.14 Å from the crystal's. The coordination there is 6.5. So it keeps its phase.", "energies": {"about": "The film's energy over that of its crystal and the gases, for the area of its two faces, so it's their mean. The cell takes up 10 H2O, as free molecules at 0 K.", "excess_energy_J_per_m2": {"r²SCAN+rVV10": -0.436, "r²SCAN": -0.437, "PBEsol": -0.547, "LDA": -0.99, "one-shot HSE06": -0.282}, "the_compound's_usual_phase": "monoclinic (P2₁/c)", "the_film's_energy_over_that_phase's_crystal_and_the_gases_meV_per_cation": {"r²SCAN+rVV10": -89.9, "r²SCAN": -75.0, "PBEsol": -103.9, "LDA": -242.7, "one-shot HSE06": -18.2}, "its_own_crystal's_part_of_that_meV_per_cation": {"r²SCAN+rVV10": 34.8, "r²SCAN": 50.0, "PBEsol": 52.3, "LDA": 40.1, "one-shot HSE06": 62.4}, "coverage": "10.93 × (H2O taken up) per nm²", "energy_of_the_change_from_the_bare_film_eV": {"for": "each (H2O taken up)", "r²SCAN+rVV10": -1.157, "r²SCAN": -1.02, "PBEsol": -1.05, "LDA": -1.442, "one-shot HSE06": -0.873, "methods_agree_on_the_sign": "yes"}}, "r²SCAN+rVV10_stress": {"about": "The film's stress beyond its crystal's, as the mean of its two faces. It's positive where a face would shrink, and x is along the cell's first axis.", "excess_stress_N_per_m": {"xx": -1.71, "yy": -0.49, "xy": -0.28}}, "r²SCAN+rVV10_polarisation": {"the_crystal's_bound_charge_by_formal_charges": "0.91 e on each face of the cell (32 μC/cm²), positive on the bottom", "cations'_mean_shift_against_the_anions_along_x_y_and_the_normal_A": {"in_the_crystal": [0.205, -0.115, -0.169], "in_the_film's_middle": [0.189, -0.083, -0.054]}, "about_that_shift": "The film's is the crystal's, plus the mean change in each middle cation's offset from the centre of the 8 anions that are its nearest in the unstrained crystal. ", "that_shift_in_the_middle_along_the_crystal's_as_percent_of_it": 69}, "levels_eV": {"the_top's_vacuum_over_the_bottom's": {"r²SCAN+rVV10": 2.07, "r²SCAN": 2.07, "PBEsol": 1.88, "LDA": 1.9}, "about_the_edges": "Against the vacuum beside each face. The film's own edges are its last filled and first empty levels, wherever in the film they lie. The crystal's edges are those of the bulk, placed by the mean potential at the middle layers' cations, so they leave out surface states and confinement.", "the_film's_own_edges": {"r²SCAN+rVV10": {"top": {"ionisation_energy": 6.92, "electron_affinity": 3.52}, "bottom": {"ionisation_energy": 4.85, "electron_affinity": 1.45}, "gap": 3.4}, "one-shot HSE06": {"top": {"ionisation_energy": 7.7, "electron_affinity": 3.04}, "bottom": {"ionisation_energy": 5.64, "electron_affinity": 0.98}, "gap": 4.66}}, "the_crystal's_edges": {"r²SCAN+rVV10": {"top": {"ionisation_energy": 7.49, "electron_affinity": 3.11}, "bottom": {"ionisation_energy": 5.43, "electron_affinity": 1.04}, "gap": 4.39}, "one-shot HSE06": {"top": {"ionisation_energy": 8.24, "electron_affinity": 2.63}, "bottom": {"ionisation_energy": 6.17, "electron_affinity": 0.57}, "gap": 5.6}}, "change_in_the_crystal's_ionisation_energy_from_the_bare_film_as_the_faces'_mean": {"r²SCAN+rVV10": -0.98, "one-shot HSE06": -0.99, "methods_agree_on_the_sign": "yes"}}, "r²SCAN+rVV10_structure": {"about": "Coordinations are Hoppe's effective ones, with their weighted bond lengths. An anion's charge is Bader's, with its hydrogens'. A face's anions are those down to 1.2 Å under its outer layer of cations.", "space_group_within_0.05_A": "P1", "its_cut_leaves_two_like_faces": false, "the_crystal": {"coordination": 6.8, "bond_A": 2.148, "bader_charge_e": 2.68, "anions": ["4 O on 3 cations at 2.12 Å, -1.33 e", "4 O on 4 cations at 2.19 Å, -1.35 e"]}, "layers_of_cations_from_the_top": {"coordination": [6.5, 6.5, 6.5, 6.4, 6.3], "bond_A": [2.14, 2.137, 2.137, 2.136, 2.13], "bader_charge_e": [2.69, 2.68, 2.68, 2.68, 2.68]}, "spacings_between_them_A": [2.975, 2.986, 2.99, 2.994], "their_changes_from_the_crystal's_percent": [0.3, 0.7, 0.8, 1.0], "each_face's_anions_and_any_foreign_ones_inside": {"top": ["4 O on 3 cations at 2.12 Å, -1.32 e", "2 O on 4 cations at 2.19 Å, -1.35 e", "2 OH on 1 cation at 2.07 Å, -0.67 e", "2 OH on 2 cations at 2.16 Å, -0.69 e", "2 OH2 on 0 cations, -0.00 e", "1 OH2 on 1 cation at 2.36 Å, +0.01 e"], "bottom": ["4 O on 3 cations at 2.12 Å, -1.32 e", "2 O on 4 cations at 2.21 Å, -1.35 e", "2 OH on 1 cation at 2.14 Å, -0.70 e", "1 OH on 2 cations at 2.20 Å, -0.72 e", "1 OH on 3 cations at 2.32 Å, -0.72 e", "1 OH2 on 0 cations, +0.00 e", "2 OH2 on 1 cation at 2.45 Å, -0.02 e"]}, "cell_A": [[7.175, 0.0, 0.0], [3.572, 6.378, 0.0], [0.0, 0.0, 34.2]], "fractional_positions": {"H": "0.6998 0.3765 0.7960; 0.0898 0.8063 0.7668; 0.0245 0.6392 0.7577; 0.6164 0.4010 0.7514; 0.9235 0.1586 0.7508; 0.8126 0.5343 0.7413; 0.3182 0.5535 0.7405; 0.1582 0.0689 0.7348; 0.3362 0.3001 0.7161; 0.7728 0.8360 0.7104; 0.7350 0.9193 0.2585; 0.0811 0.0512 0.2578; 0.5954 0.4754 0.2538; 0.4423 0.7881 0.2501; 0.8526 0.5123 0.2480; 0.0687 0.5175 0.2464; 0.4433 0.3913 0.2448; 0.0948 0.7917 0.2297; 0.8145 0.1810 0.2199; 0.0094 0.1889 0.2040", "O": "0.1263 0.6631 0.7732; 0.7464 0.3655 0.7693; 0.0430 0.0349 0.7370; 0.4428 0.4647 0.7234; 0.8699 0.5969 0.7230; 0.2642 0.2341 0.7020; 0.7302 0.9631 0.6935; 0.3142 0.8530 0.6810; 0.7970 0.3107 0.6778; 0.1320 0.6423 0.6648; 0.6706 0.6778 0.6465; 0.1323 0.1797 0.6370; 0.5080 0.2576 0.6360; 0.9279 0.9530 0.6125; 0.4053 0.6280 0.6020; 0.9810 0.5374 0.5974; 0.4679 0.9852 0.5960; 0.8043 0.3282 0.5764; 0.3281 0.3482 0.5589; 0.7840 0.8705 0.5506; 0.1799 0.9442 0.5484; 0.5907 0.6370 0.5237; 0.0621 0.3163 0.5141; 0.1305 0.6718 0.5116; 0.6400 0.2260 0.5108; 0.4628 0.0155 0.4891; 0.9866 0.0307 0.4716; 0.4404 0.5548 0.4629; 0.8432 0.6305 0.4613; 0.2493 0.3231 0.4365; 0.7203 0.0018 0.4269; 0.7912 0.3573 0.4242; 0.2958 0.9139 0.4232; 0.1220 0.7012 0.4024; 0.6446 0.7171 0.3849; 0.0995 0.2420 0.3755; 0.5078 0.3155 0.3746; 0.9066 0.0026 0.3477; 0.3730 0.6992 0.3390; 0.4500 0.0422 0.3368; 0.9537 0.6046 0.3363; 0.7770 0.3936 0.3161; 0.3021 0.4018 0.3020; 0.7614 0.9271 0.2859; 0.1453 0.0166 0.2839; 0.5804 0.6912 0.2607; 0.0066 0.4208 0.2513; 0.5947 0.3366 0.2502; 0.1536 0.6783 0.2484; 0.9590 0.0911 0.2096", "Zr": "0.9931 0.9904 0.6702; 0.9834 0.4688 0.6682; 0.4770 0.5289 0.6660; 0.4641 0.0084 0.6589; 0.6603 0.6678 0.5818; 0.6440 0.1664 0.5812; 0.1403 0.2112 0.5770; 0.1277 0.7015 0.5754; 0.3179 0.3570 0.4949; 0.3042 0.8505 0.4932; 0.7995 0.8964 0.4909; 0.7877 0.3856 0.4872; 0.9729 0.0406 0.4063; 0.9637 0.5369 0.4063; 0.4560 0.5834 0.4035; 0.4451 0.0732 0.4005; 0.6338 0.7292 0.3211; 0.6205 0.2278 0.3189; 0.1150 0.2760 0.3169; 0.1142 0.7467 0.3094"}}, "notes_on_the_results": {"doubts": ["By formal charges, the crystal's polarisation and any moved ions leave over 11 μC/cm² on each face. So its energy and stress include those of the field and the changed polarisation throughout it, and aren't its faces' own.", "Some of its molecules are on no cation, and can turn at little cost, so its levels and the vacuum's step are those of just one of many nearly tied arrangements."]}, "run_times": ["a crystal's r²SCAN+rVV10 relaxation in VASP, with steps from PET-MAD, 10 runs (12 to 24 atoms): 274 to 1,537 s each on 16 vCPUs (AMD EPYC, Intel Xeon).", "a search of the faces with the learned potential PET-MAD, 5 runs (60 to 90 atoms): 288 to 2,720 s each on 16 vCPUs (AMD EPYC, Intel Xeon).", "a film's r²SCAN+rVV10 relaxation in VASP, with steps from PET-MAD, 3 runs (60 atoms): 636 to 2,165 s each on 16 vCPUs (AMD EPYC).", "a film's r²SCAN+rVV10 relaxation in VASP, with steps from PET-MAD, 3 runs (90 atoms): 622 to 1,066 s each on 32 vCPUs (AMD EPYC, Intel Xeon).", "relaxations with the learned potential PET-MAD, 3 runs (60 to 90 atoms): 61 to 103 s each on 8 vCPUs (AMD EPYC, Intel Xeon).", "a film's single points in VASP, in r²SCAN+rVV10, r²SCAN, PBEsol and the LDA, with Bader's charges by critic2 (90 atoms): 1,001 s on 32 vCPUs (AMD EPYC).", "a film's one-shot HSE06 single point in VASP, after one in r²SCAN+rVV10 (90 atoms): 1,396 s on 32 vCPUs (AMD EPYC).", "a crystal's single points in VASP, in r²SCAN+rVV10, r²SCAN, PBEsol and the LDA, with Bader's charges by critic2 (12 atoms): 209 s on 8 vCPUs (Intel Xeon).", "a crystal's one-shot HSE06 single point in VASP, after one in r²SCAN+rVV10, 3 runs (12 atoms): 171 to 297 s each on 8 vCPUs (AMD EPYC).", "a crystal's single points in VASP, in r²SCAN+rVV10, r²SCAN, PBEsol and the LDA, with Bader's charges by critic2, 2 runs (12 atoms): 179 to 240 s each on 16 vCPUs (AMD EPYC).", "a film's single points in VASP, in r²SCAN+rVV10, r²SCAN, PBEsol and the LDA, with Bader's charges by critic2 (60 atoms): 2,123 s on 16 vCPUs (AMD EPYC).", "a film's one-shot HSE06 single point in VASP, after one in r²SCAN+rVV10 (60 atoms): 1,203 s on 16 vCPUs (AMD EPYC).", "a crystal's r²SCAN+rVV10 relaxation in VASP, with steps from PET-MAD, 2 runs (12 atoms): 330 to 446 s each on 8 vCPUs (Intel Xeon).", "a molecule's r²SCAN+rVV10 relaxation in VASP, and its single points in the other functionals (3 atoms): 457 s on 16 vCPUs (AMD EPYC)."]}